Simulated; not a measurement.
{"formula": "CoO", "space_group": "Fm-3m", "property": "the elastic constants, and the bulk, shear and Young's moduli, in a hybrid", "method": {"name": "small strains in a hybrid, starting from the crystal as relaxed in PBE0", "program": "dft", "run_in": "PBE0", "as_run": ["The DFT code strained the relaxed crystal in PBE0. Its stresses aren't corrected for its coarse k-mesh, since r²SCAN may not hold this insulator's state."], "in_general": "The crystal is strained slightly along each independent direction, in the hybrid that relaxed it and its own magnetic order. Each cell's atoms are relaxed on a coarse k-mesh, and r²SCAN's change of stress on a fine one corrects for that, except in a magnetic or correlated insulator, or where a strain nearly closes r²SCAN's gap. The moduli are Hill's means at 0 K. The DFT code relaxes the crystal and each strained cell's atoms, and gives the stresses. Our own scripts combine them and fit the constants."}, "notes": ["The DFT code strained the relaxed crystal in PBE0. Its stresses aren't corrected for its coarse k-mesh, since r²SCAN may not hold this insulator's state."], "values": {"bulk_modulus_in_GPa": 194, "shear_modulus_in_GPa": 81, "Young's_modulus_in_GPa": 213}, "structure": {"cell": {"a": 4.25}, "sites": [["Co", "4a", 0, 0, 0], ["O", "4b", 0.5, 0.5, 0.5]], "relaxed_in": "PBE0", "starting_structure": "a measured one from the Crystallography Open Database"}, "notes_on_the_results": {"notes": ["Elastic constants in GPa (atoms relaxed under strains of about 1%, averaged over magnetic domains): C₁₁ = 299, C₁₂ = 141, C₄₄ = 82.4.", "A polycrystal, by Hill's mean: bulk modulus 194 GPa, shear modulus 80.9 GPa, Young's modulus 213 GPa, Poisson's ratio 0.32."]}, "run_times": {"this_calculation": ["PBE0 relaxation in a fixed cell for the elastic constants, 5 runs (4 atoms, 196 k-points, spin-polarised, 1 step): 37 s to 2.8 min each on 16 vCPUs, summing to 5.8 min."]}}